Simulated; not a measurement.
{"material": "Al0.75Sc0.25N with La on 8.33% of the cation sites, stress-free", "wanted": "its permittivity, stiffness and piezoelectric constants", "series": ["Wurtzites with 4 La on cation sites, in a cell of 48 formula units, stress-free: the host changes", "Al0.75Sc0.25N with 4 X on cation sites, in a cell of 48 formula units, stress-free: the element X changes", "Al0.75Sc0.25N with n La on cation sites, in a cell of 48 formula units, stress-free: the number n changes"], "method": "Plane-wave PAW DFT in our DFT code, at 0 K, in a neutral periodic cell of 48 formula units, Al32Sc12La4N48, with a smooth cutoff centred at 570 eV (510 in HSE06). Structures were searched with the learned potential PET-MAD, and relaxed on the forces of r²SCAN+rVV10. The cations are in one fixed quasi-random arrangement. The cell's a and c are relaxed, and it keeps its hexagonal shape. Values in r²SCAN, PBEsol, LDA and HSE06 are each relaxed again in that functional, on its own lattice. Gaps are between the last filled and the first empty level on four k-points that include Γ, after a search for lower electronic states. Optical permittivities and Born charges are by perturbation theory, on k-points that our DFT code refines. The ions' harmonic response, the stiffness and the Berry phases are by finite differences on the k-point (¼, ¼, ¼), and in HSE06 on those four points.", "definitions": "Permittivities are relative and at fixed strain, stiffnesses are at fixed field, and piezoelectric constants are the proper ones. All are those of one domain, with no part from moving walls, hopping defects or a change of phase. Axis 3 is c, from a cation to the anion that it bonds along c, and the tensors are averaged about it. d33f = e33/C33 and e31f = e31 − e33·C13/C33 are a clamped film's, kt² = e33²/(e33² + ε₀·ε33·C33), and the sound speed is the longitudinal one at open circuit. The effective polar frequency is that at which one vibration with all the Born charges' strength would give the ions' part of the permittivity. The shifts are means along axis 3, for a field or a strain along it, and linearity is tested only there. Coordinations are Hoppe's effective ones.", "known_errors": ["Mean errors of r²SCAN+rVV10 against measurements at room temperature, with marks that were set beforehand: undoped wurtzites' stiffness, 5% on 15 values (mark 10%); undoped wurtzites' piezoelectric constants, 17% on 6 values (mark 20%); undoped wurtzites' static permittivity, 8% on 5 values (mark 15%); AlScN's stiffness, 5% on 14 values (mark 10%) and 8% on 6 changes with doping (mark 50%); AlScN's piezoelectric constants e, 10% on 11 values (mark 20%) and 22% on 2 changes with doping (mark 50%); AlScN's piezoelectric constants d, 13% on 7 values (mark 30%); d33 in wurtzite alloys other than AlScN, 57% on 4 values (mark 30%), which misses; their gain in d33, 37% on 6 changes with doping (mark 50%); AlN alloys' coupling, 36% on 7 values (mark 30%) and 65% on 2 changes with doping (mark 50%), which misses; AlN alloys' sound speed, 6% on 5 values (mark 7%) and 20% on 3 changes with doping (mark 50%); AlN alloys' static permittivity, 19% on 8 values (mark 20%); wurtzites' optical permittivity, 12% on 11 values (mark 10%) and 37% on 5 changes with doping (mark 50%), which misses.", "For AlN and its alloys alone, the sizes were off by these amounts: static permittivity −35 to +15% (9 values); constants e −13 to +24% (14 values); constants d −22 to +28% (9 values); coupling −4 to +94% (7 values); stiffness −16 to +14% (19 values); optical permittivity −6 to −3% (3 values).", "Most alloys' measured values are films' or resonators', and laboratories differ by up to about half, so that error may not all be the method's. Strained films, GaN's piezoelectric constants and hosts other than AlN, GaN and ZnO weren't checked against measurements.", "Against denser k-meshes, in three alloys, the semilocal permittivities, stiffnesses and e33 moved by 0.2% at most, and the shears' e by under 2%.", "In 8 polar cells VASP, along our DFT code's patterns of shifts, differed on average by 12.6% in the ions' part of ε33, 1.2% in e33 and 0.3% in C33.", "In 12 nitride alloys, the standard deviation between two or three quasi-random arrangements was 0 to 8% in e33, 1 to 12% in d33f and 0 to 5% in ε33."], "phases": {"wurtzite": {"static_permittivity_33": {"r²SCAN+rVV10": 14.72, "r²SCAN": 14.78, "PBEsol": 15.78, "LDA": 15.56, "HSE06": 14.46}, "static_permittivity_11": {"r²SCAN+rVV10": 10.83, "r²SCAN": 10.85, "PBEsol": 11.45, "LDA": 11.3, "HSE06": 10.49}, "optical_permittivity_33": {"r²SCAN+rVV10": 5.42, "r²SCAN": 5.39, "PBEsol": 5.96, "LDA": 5.91, "HSE06": 5.12}, "optical_permittivity_11": {"r²SCAN+rVV10": 5.28, "r²SCAN": 5.26, "PBEsol": 5.78, "LDA": 5.75, "HSE06": 4.99}, "e33_C_per_m2": {"r²SCAN+rVV10": 2.26, "r²SCAN": 2.2, "PBEsol": 2.44, "LDA": 2.54, "HSE06": 2.29}, "e31_C_per_m2": {"r²SCAN+rVV10": -0.65, "r²SCAN": -0.62, "PBEsol": -0.67, "LDA": -0.7, "HSE06": -0.64}, "e15_C_per_m2": {"r²SCAN+rVV10": -0.44, "r²SCAN": -0.42, "PBEsol": -0.44, "LDA": -0.47, "HSE06": -0.41}, "d33_pm_per_V": {"r²SCAN+rVV10": 15.8, "r²SCAN": 15.3, "PBEsol": 20.1, "LDA": 20.2, "HSE06": 16.3}, "d31_pm_per_V": {"r²SCAN+rVV10": -6.1, "r²SCAN": -5.9, "PBEsol": -7.7, "LDA": -7.7, "HSE06": -6.2}, "d15_pm_per_V": {"r²SCAN+rVV10": -5.3, "r²SCAN": -5.0, "PBEsol": -5.8, "LDA": -5.9, "HSE06": -4.9}, "d33f_pm_per_V": {"r²SCAN+rVV10": 9.66, "r²SCAN": 9.45, "PBEsol": 11.58, "LDA": 11.49, "HSE06": 9.95}, "e31f_C_per_m2": {"r²SCAN+rVV10": -1.79, "r²SCAN": -1.72, "PBEsol": -2.02, "LDA": -2.12, "HSE06": -1.82}, "thickness_coupling_kt2_percent": {"r²SCAN+rVV10": 14.4, "r²SCAN": 13.7, "PBEsol": 16.8, "LDA": 17.5, "HSE06": 15.1}, "C33_GPa": {"r²SCAN+rVV10": 234, "r²SCAN": 233, "PBEsol": 211, "LDA": 221, "HSE06": 230}, "C11_GPa": {"r²SCAN+rVV10": 270, "r²SCAN": 270, "PBEsol": 255, "LDA": 266, "HSE06": 273}, "C12_GPa": {"r²SCAN+rVV10": 142, "r²SCAN": 138, "PBEsol": 138, "LDA": 146, "HSE06": 139}, "C13_GPa": {"r²SCAN+rVV10": 118, "r²SCAN": 116, "PBEsol": 117, "LDA": 124, "HSE06": 118}, "C44_GPa": {"r²SCAN+rVV10": 82, "r²SCAN": 83, "PBEsol": 77, "LDA": 80, "HSE06": 85}, "sound_speed_along_c_km_per_s": {"r²SCAN+rVV10": 8.48, "r²SCAN": 8.45, "PBEsol": 8.16, "LDA": 8.28, "HSE06": 8.44}, "gap_eV": {"r²SCAN+rVV10": 2.94, "r²SCAN": 2.97, "PBEsol": 2.55, "LDA": 2.49, "HSE06": 3.83}, "lattice_constants_A": {"r²SCAN+rVV10": [3.292, 5.093], "r²SCAN": [3.296, 5.106], "PBEsol": [3.297, 5.075], "LDA": [3.272, 5.027], "HSE06": [3.295, 5.089]}, "what_explains_them_in_r²SCAN+rVV10": {"c_over_a": 1.547, "mean_u": 0.3932, "least_and_most_buckling_of_a_column_A": [0.2, 0.68], "volume_per_cation_site_A3": 23.9, "density_g_per_cm3": 3.809, "by_element": {"Al": {"coordination": 4.0, "bond_A": 1.913, "bader_charge_e": 2.49, "born_charge_11_33_e": [2.64, 2.75], "shift_against_N_pm_per_MV_per_cm": 0.31, "shift_against_N_pm_per_percent_of_strain": 0.94}, "La": {"coordination": 4.0, "bond_A": 2.324, "bader_charge_e": 1.79, "born_charge_11_33_e": [3.81, 3.82], "shift_against_N_pm_per_MV_per_cm": 0.41, "shift_against_N_pm_per_percent_of_strain": 1.58}, "Sc": {"coordination": 4.0, "bond_A": 2.093, "bader_charge_e": 1.88, "born_charge_11_33_e": [3.07, 3.33], "shift_against_N_pm_per_MV_per_cm": 0.59, "shift_against_N_pm_per_percent_of_strain": 2.38}, "N": {"coordination": 3.6, "bond_A": 1.951, "bader_charge_e": -2.28, "born_charge_11_33_e": [-2.84, -2.98]}}, "largest_shear_stress_that_the_held_shape_leaves_GPa": 0.6, "effective_polar_frequency_11_33_per_cm": [551, 446], "ions'_part_of_the_permittivity_33": {"linear": 9.31, "between fields of ±1 MV/cm": 9.29}, "with_the_ions_clamped": {"e33_C_per_m2": -0.56, "C33_GPa": 362}, "ions'_part_of_e33_C_per_m2": {"linear": 2.82, "between strains of ±0.5%": 2.83}}}}, "changes": {"from": "AlN with Sc on 25% of the cation sites, stress-free", "the wurtzite phase's static permittivity along c": {"r²SCAN+rVV10": 2.75, "r²SCAN": 2.8, "PBEsol": 2.98, "LDA": 2.98, "HSE06": 2.6, "methods_agree_on_the_sign": "yes"}, "the wurtzite phase's e33, in C/m²": {"r²SCAN+rVV10": 0.01, "r²SCAN": 0.03, "PBEsol": 0.08, "LDA": 0.05, "HSE06": 0.02, "methods_agree_on_the_sign": "too close to tell"}, "the wurtzite phase's d33 with its plane clamped, in pm/V": {"r²SCAN+rVV10": 0.6, "r²SCAN": 0.79, "PBEsol": 1.03, "LDA": 0.65, "HSE06": 0.75, "methods_agree_on_the_sign": "yes"}, "the wurtzite phase's thickness coupling kt², in %": {"r²SCAN+rVV10": -1.7, "r²SCAN": -1.3, "PBEsol": -1.2, "LDA": -2.0, "HSE06": -1.5, "methods_agree_on_the_sign": "yes"}, "the wurtzite phase's C33, in GPa": {"r²SCAN+rVV10": -14, "r²SCAN": -18, "PBEsol": -13, "LDA": -9, "HSE06": -16, "methods_agree_on_the_sign": "yes"}}, "r²SCAN+rVV10_structure_of_the_wurtzite_phase": {"cell_A": [[9.876, 0.0, 0.0], [0.0, 11.403, 0.0], [0.0, 0.0, 10.186]], "fractional_positions": {"Al": "0.0006 0.0035 0.9990; 0.1593 0.2457 0.0177; 0.9998 0.1567 0.2543; 0.1638 0.4031 0.2540; 0.9936 0.9956 0.4990; 0.1563 0.2423 0.4954; 0.9973 0.1458 0.7477; 0.0016 0.4935 0.0256; 0.1643 0.9277 0.2545; 0.9976 0.4996 0.5056; 0.1613 0.7545 0.5188; 0.9901 0.6712 0.7484; 0.1605 0.9192 0.7453; 0.3357 0.1737 0.2640; 0.5052 0.4079 0.2703; 0.5102 0.2431 0.5011; 0.3285 0.4930 0.0257; 0.5007 0.7645 0.9971; 0.5077 0.9265 0.2555; 0.5061 0.7582 0.5024; 0.4997 0.9169 0.7444; 0.8411 0.2372 0.0140; 0.6653 0.1618 0.2567; 0.6727 0.9965 0.5029; 0.8352 0.2340 0.4974; 0.6737 0.1524 0.7447; 0.8314 0.7645 0.9908; 0.8279 0.9291 0.2493; 0.6725 0.5061 0.5031; 0.8345 0.7549 0.5137; 0.6693 0.6885 0.7430; 0.8381 0.9178 0.7484", "La": "0.1780 0.4084 0.7623; 0.0054 0.6875 0.2519; 0.8337 0.3989 0.7516; 0.6555 0.5134 0.9912", "Sc": "0.1646 0.7536 0.9715; 0.3213 0.9994 0.0118; 0.4943 0.2485 0.9943; 0.3323 0.9936 0.4783; 0.3307 0.1527 0.7358; 0.4992 0.4167 0.7191; 0.3395 0.6822 0.2333; 0.3300 0.5049 0.4689; 0.3470 0.6724 0.7446; 0.6696 0.9976 0.9894; 0.8330 0.4041 0.2504; 0.6642 0.6811 0.2561", "N": "0.0005 0.9997 0.1901; 0.1649 0.2388 0.2051; 0.9981 0.1559 0.4378; 0.1488 0.4054 0.4465; 0.9983 0.9900 0.6853; 0.1482 0.2203 0.6770; 0.0012 0.1660 0.9428; 0.1648 0.4142 0.9948; 0.0101 0.4893 0.2098; 0.1902 0.7871 0.1665; 0.9988 0.6687 0.4784; 0.1441 0.9067 0.4388; 0.0024 0.5191 0.6889; 0.1561 0.7553 0.7126; 0.9787 0.6543 0.9496; 0.1528 0.9302 0.9281; 0.3353 0.0091 0.2291; 0.5027 0.2494 0.2075; 0.3350 0.1804 0.4514; 0.5176 0.4081 0.4592; 0.3309 0.9787 0.6850; 0.5178 0.2338 0.6875; 0.3134 0.1700 0.9451; 0.4588 0.4126 0.9258; 0.3369 0.4859 0.2212; 0.5044 0.7756 0.1823; 0.3310 0.6938 0.4474; 0.5207 0.9137 0.4396; 0.3421 0.5144 0.6644; 0.5138 0.7642 0.6847; 0.3515 0.6546 0.9636; 0.4869 0.9176 0.9309; 0.6640 0.0068 0.1967; 0.8335 0.2245 0.2000; 0.6684 0.1586 0.4432; 0.8329 0.4094 0.4696; 0.6679 0.9919 0.6960; 0.8371 0.2074 0.6779; 0.6822 0.1739 0.9321; 0.8531 0.3992 0.9932; 0.6542 0.5007 0.2221; 0.8152 0.7792 0.1742; 0.6724 0.6721 0.4589; 0.8329 0.9150 0.4409; 0.6591 0.5283 0.6956; 0.8351 0.7594 0.6975; 0.6649 0.7087 0.9291; 0.8513 0.9208 0.9333"}}, "run_times": ["one phase's search with PET-MAD, and its r²SCAN+rVV10 relaxations in our DFT code, 2 runs (96 atoms): 236 to 328 s each on 4 vCPUs (AMD EPYC).", "r²SCAN+rVV10 relaxations and responses to fields and strains, for 1 phase, in our DFT code (96 atoms): 701 s on 16 vCPUs (AMD EPYC).", "the phases relaxed again in r²SCAN, in our DFT code, with steps from PET-MAD (96 atoms): 58 s on 8 vCPUs (AMD EPYC).", "r²SCAN relaxations and responses to fields and strains, for 1 phase, in our DFT code (96 atoms): 597 s on 16 vCPUs (AMD EPYC).", "the phases relaxed again in PBEsol, in our DFT code, with steps from PET-MAD (96 atoms): 61 s on 8 vCPUs (AMD EPYC).", "PBEsol relaxations and responses to fields and strains, for 1 phase, in our DFT code (96 atoms): 461 s on 16 vCPUs (AMD EPYC).", "the phases relaxed again in LDA, in our DFT code, with steps from PET-MAD (96 atoms): 60 s on 8 vCPUs (AMD EPYC).", "LDA relaxations and responses to fields and strains, for 1 phase, in our DFT code (96 atoms): 352 s on 16 vCPUs (AMD EPYC).", "HSE06 relaxations and responses to fields and strains, for 1 phase, in our DFT code (96 atoms): 147 s on one H200."]}